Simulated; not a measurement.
{"formula": "NbWIr2", "space_group": "P4/mmm", "property": "optical response and colour of a metal", "method": {"name": "r²SCAN", "program": "dft", "known_error": "In our tests on 21 metals, its reflectance near 633 nm missed the measured one by 4 percentage points in the median, but by 19 to 28 in copper, TiN and AuAl₂, and in an earlier test by 38 in VN."}, "notes": ["The spectrum is that of independent particles, without local fields or spin–orbit coupling. The free electrons' damping isn't calculated, but taken as 0.1 eV. The transitions between bands are smeared by 0.1 eV, and their lifetimes, which would smooth peaks and dips, are left out.", "A reflectance is a flat surface's at normal incidence, and the colour is that of its mirror reflection in daylight. They and ε are means over polarisations. The film is free-standing and has that mean ε, and the sunlight is AM1.5G. The sphere is far smaller than the wavelength, and a value for a range is a mean over photon energy.", "The lowest plasmon is taken as the first energy at which ε₁ rises through zero with an ε₂ under 2, or under 5 if that zero is sharp. The strongest peak of energy loss can lie far higher. Over 8 eV ε₁ often grazes zero, so the plasmon can be many eV wide, and another zero could have counted. Its energy hasn't been tested against measurement."], "structure": {"cell": {"a": 3.968, "c": 3.896}, "sites": [["Nb", "1a", 0, 0, 0], ["W", "1c", 0.5, 0.5, 0], ["Ir", "2e", 0, 0.5, 0.5]], "relaxed_in": "r²SCAN", "starting_structure": "a calculated one from the Alexandria database"}, "values": {"unscreened_plasma_energy_of_free_electrons_eV": 7.67, "least_unscreened_plasma_energy_over_polarisations_eV": 7.45, "polarisation_of_plasmon_and_onset": "none, as they are those of the mean ε", "lowest_plasmon_eV": 13.87, "interband_onset_eV": null, "reflectance_percent": {"450 nm": 57, "550 nm": 57, "633 nm": 53, "650 nm": 52}, "permittivity_at_633_nm": {"ε1": 11, "ε2": 26}, "interband_ε2": {"0.5 eV": 30, "0.75 eV": 15, "1 eV": 11, "1.25 eV": 13, "1.5 eV": 17, "2 eV": 26, "3 eV": 24, "5 eV": 15}, "colour_CIELAB": {"L*": 80, "a*": -3, "b*": -1, "C*": 3}, "sunlight_absorbed_by_an_opaque_piece_percent": 37, "daylight_through_a_10_nm_film_percent": 14, "width_of_hyperbolic_range_eV": 0.0, "absorption_of_a_small_sphere_in_water_um2_per_um3": {"400 to 700 nm": 8.5, "700 to 1350 nm": 6.0}, "mean_interband_ε2_from_800_to_2500_nm": 15}, "ground_state": {"method": "r²SCAN", "program": "dft", "energy_above_hull_meV_per_atom": 56, "magnetic_order": "none"}, "notes_on_the_results": {"notes": ["The free electrons' plasma energy is 7.67 eV (7.8 across c and 7.4 along c). The mean ε₁ first rises through zero at 1.43 eV, but with an ε₂ of 17 that is too damped to count as a plasmon. The lowest zero that is sharp, or has little loss, is the plasmon at 13.87 eV.", "Up to 8 eV, the mean ε₂ of the transitions between bands has a local peak of 31 at 2.3 eV. It is already over 1 at 0.3 eV, the lowest energy that is looked at, so no onset is given. A clear window, in which it stays under 1 just above the plasmon, is looked for only where the plasmon lies under 5 eV.", "At 633 nm, by axis, ε is 11 + 31i across c and 11 + 17i along c. Depending on the polarisation, it reflects 57% across c and 45% along c, a contrast of 11 points by the unrounded values.", "Between 0.5 and 5 eV, a small sphere of it in water absorbs with its most prominent peak at 1.39 eV, where its cross-section for each volume is 8.8 μm² per μm³ and ε is −4.0 + 15i for the polarisation that absorbs most. By 5 eV that cross-section has risen further, to 38. The sphere's plasmon needs ε₁ near −3.5 and a small ε₂.", "From 3.81 eV to 4.61 eV, ε₁ is negative for one polarisation and positive for another, and that is the widest of several such stretches. But to count as hyperbolic it has to be larger in size than ε₂ in both, and no such range is 0.05 eV wide. Within that stretch it comes nearest at 4.24 eV, where ε is −6.7 + 18i across c and 0.49 + 18i along c."]}, "run_times": {"this_property": ["r²SCAN single point with independent-particle optics (4 atoms, 972 k-points, 72 bands, k·p interpolation between the k-points): 55 s on 4 vCPUs (AMD EPYC)."]}}